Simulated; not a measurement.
{"formula": "MoS2", "space_group": "P6_3/mmc", "property": "Bader charges", "method": {"name": "r²SCAN+rVV10, with Bader's analysis of the density", "program": "our DFT code", "known_error": "In our tests on over 100 crystals, our DFT code's and VASP's mean charges of an element differed by 0.01 e in the median, and by about 0.3 e at most, in perchlorates, where our DFT code's match a calculation with all the electrons."}, "notes": ["A Bader charge is not an oxidation state: in a salt it's usually smaller, and in an alloy it also counts how the atoms share the space.", "Our own script averages the atoms' charges, and gives any maximum of the density on a bond between two like atoms of a non-metal or metalloid to those atoms."], "caution": "The crystal's structure or ground state is in some doubt; see the notes after the results.", "values": {"mean_charges_e": {"Mo": 1.31, "S": -0.66}, "mean_basin_volumes_Å3": {"Mo": 12.4, "S": 21.1}}, "structure": {"cell": {"a": 3.176, "c": 12.515}, "sites": [["Mo", "2b", 0, 0, 0.25], ["S", "4f", "1/3", "2/3", 0.1258]], "relaxed_in": "r²SCAN+rVV10", "starting_structure": "a calculated one from the Materials Project"}, "ground_state": {"method": "r²SCAN+rVV10", "program": "our DFT code", "energy_above_hull_meV_per_atom": 5, "magnetic_order": "none"}, "notes_on_the_results": {"notes": ["The remaining notes are on the crystal's structure and ground state.", "The crystal lies 5 meV per atom above another structure of this formula, a measured one (COD 1531960) in space group P6_3/mmc too but with its atoms arranged differently.", "At its size, the gap in r²SCAN+rVV10 is typically 20 to 40% too narrow, by our tests, and can be under half the real one."]}, "run_times": {"this_property": ["Our DFT code, r²SCAN+rVV10 single point with Bader charges (6 atoms, 432 k-points): 5 s on 4 vCPUs (AMD EPYC)."]}}